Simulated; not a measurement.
{"step": "SiH2Br* → SiH2* + Br*", "face": "Mo₅Si₃(110)", "about": "Part of a network of reactions for the thermal atomic layer deposition of Mo5Si3 on itself. The slab was cut from the crystal at rev-vdW-DF2's lattice (a = 9.661, c = 4.905 Å), and is 6.8 Å thick, with its lowest 39% of atoms held and Si outermost. In rev-vdW-DF2 it had the lowest surface energy of 18 endings of 3 low-index faces that aren't polar, each in its smallest cell, at chemical potentials midway between those of the film's equilibria with its two neighbouring solids. In rev-vdW-DF2's tests of this slab with Cl, CO and an adatom, a finer k-mesh than the energies' moved an energy of adsorption by up to 0.01 eV (0.7%), a wider cell (where the site was the same) by 0.010 eV (0.5%), and more held layers by 0.11 eV (5.8%), where the percentages are of those energies' mean size.", "method": "Plane-wave PAW DFT in our DFT code. rev-vdW-DF2 made the structures and vibrations, from starts that learned potentials proposed, and r²SCAN+rVV10, optB88-vdW and RPBE are single points on those structures. optB88-vdW is close kin to rev-vdW-DF2, so their agreement shows little, and RPBE has no dispersion, so it binds large fragments too weakly. A star marks what is adsorbed. Each fragment is alone in its cell on a clean face, where a film that grows is crowded and rough. Energies are electronic, with no zero-point energy unless they say so. The slab is Mo30Si24, with its lowest 21 atoms held, in a cell of 1.01 nm² by 22.5 Å, with a dipole correction. Its k-mesh is 2×2 shifted for structures and 3×3 for energies, which are extrapolated from a Gaussian smearing of 0.2 eV. Each energy had a search for lower electronic states. rev-vdW-DF2's also tested for a magnet, and the other methods have spin only where it found one. Wavenumbers are with the slab held still, so by the reduced mass the stretch of a bond to one of its atoms is too low, by up to about half where that atom is much the lighter. Reactants and products are each at their lowest found, and apart, from runs that aren't among those timed here. Atoms count as bonded within 1.22 times the sum of their covalent radii plus 0.1 Å, and hollows of different stacking aren't told apart.", "search": "The learned potential PET-MAD began 18 scans and 40 guesses with the bonds half made, and refined the lowest, which it also tried at 24 other places. Another learned potential climbed from 32 copies of the lowest tops. DFT tried 2 of the lowest paths, and a lower one may exist. Moves between sites and conformers are taken to be faster than the step. One calculator jumped between all these structures, which is the likely cause of any warning on its trajectory's energy.", "known_errors": ["Against 15 barriers of small molecules on Ru, Rh, Ir and NiAl, derived from measurements (three are those of functionals that match molecular beams, one of them RPBE), the mean absolute error was 0.41 eV (46% of the mean size) in rev-vdW-DF2, 0.50 (55%) in r²SCAN+rVV10, 0.35 (39%) in optB88-vdW and 0.16 (18%) in RPBE. On average rev-vdW-DF2 put the 7 from the gas 0.56 eV (77%) too low, the 5 splittings on the surface 0.29 eV (31%) too low and the 3 recombinations 0.28 eV (22%) too high. In rev-vdW-DF2, 29 differences between them of over 0.2 eV (0.87 on average) were 58% off, and 86% had the right sign. So rev-vdW-DF2 missed our pass mark (0.2 eV and 25%, with differences under 50% off and 85% right in sign). RPBE met it. Trends between faces are barely tested. No measured case had a halogen, a precursor or a large ligand, or was on Mo or a silicide.", "A random 162 steps were searched again on PET-MAD alone, about three times as hard and from another seed. In rev-vdW-DF2 its top was over 0.1 eV lower (about 14% of a typical barrier) in 24, and that much higher in 11. Only 10 of the lower ones were converged saddles that lead to the products, and those were at most 0.5 eV lower.", "As a test of the program alone, VASP made r²SCAN+rVV10 single points on the same structures for 1099 steps of smaller fragments without spin. Its barriers differed from our DFT code's by a mean 0.004 eV (0.6% of their mean size), and by at most 0.03."], "outcome": "The top is a saddle that was converged on DFT's forces, with a negative curvature along its mode. DFT relaxations from its two sides gave the structures before and after it. Those could stop at 0.05 eV/Å, so either may be a shelf and no true minimum.", "top_above_the_reactants_eV": {"rev-vdW-DF2": 0.73, "r²SCAN+rVV10": 0.79, "optB88-vdW": 0.76, "RPBE": 0.89, "range": "0.16 eV, 20% of their mean size (0.06 eV without RPBE)"}, "reaction_energy_eV": {"rev-vdW-DF2": -0.27, "r²SCAN+rVV10": -0.24, "optB88-vdW": -0.29, "RPBE": -0.12, "range": "0.17 eV, 74% of their mean size (0.05 eV without RPBE)", "signs": "agree"}, "rates": {"about": "By transition-state theory, at kT/h over the highest in free energy of the top and the two sides, with no tunnelling, diffusion or count of equivalent paths. Where two fragments meet, a constant is per site, and is to be multiplied by both coverages. The adsorbate's atoms vibrate harmonically on a rigid slab, with imaginary modes and those under 50 cm⁻¹ raised to that, which understates the entropy of what is loosely bound.", "°C": [200, 300, 400], "forward": {"rev-vdW-DF2_zero_point_change_to_the_top_eV": -0.03, "rev-vdW-DF2_prefactor_over_the_top_at_300_°C_per_s": "3.3e+12", "log10_rate_constant_per_s": {"rev-vdW-DF2": [5.1, 6.4, 7.4], "r²SCAN+rVV10": [4.4, 5.8, 6.9], "optB88-vdW": [4.7, 6.1, 7.1], "RPBE": [3.4, 5.0, 6.2], "range": [1.7, 1.4, 1.2], "range_without_RPBE": [0.7, 0.6, 0.5]}}, "backward": {"rev-vdW-DF2_zero_point_change_to_the_top_eV": 0.0, "rev-vdW-DF2_prefactor_over_the_top_at_300_°C_per_s": "2.1e+12", "log10_rate_constant_per_s": {"rev-vdW-DF2": [1.7, 3.6, 4.9], "r²SCAN+rVV10": [1.3, 3.2, 4.6], "optB88-vdW": [1.2, 3.1, 4.5], "RPBE": [1.6, 3.5, 4.8], "range": [0.5, 0.5, 0.4], "range_without_RPBE": [0.5, 0.5, 0.4]}}}, "in_rev-vdW-DF2": {"apart": {"SiH2Br*": "Si to 2 Mo; H to 1 Mo", "Br*": "Br to 2 Mo", "SiH2*": "Si to 2 Mo"}, "along_the_path": {"before": {"eV_against_the_top_on_the_structures_mesh": -0.68, "parting_Si1–Br4_Å": 2.28, "bonded": "Si to 2 Mo; H to 1 Mo"}, "top": {"eV_against_the_top_on_the_structures_mesh": 0.0, "parting_Si1–Br4_Å": 2.73, "bonded": "Si to 2 Mo and 1 Si; H to 1 Mo; Br to 1 Mo"}, "after": {"eV_against_the_top_on_the_structures_mesh": -0.91, "parting_Si1–Br4_Å": 4.14, "bonded": "Si to 2 Mo and 1 Si; H to 1 Mo; Br to 2 Mo"}}, "at_the_top": {"bonds_to_the_slab_Å": {"Si1–Mo(s)": [2.4, 2.65], "Si1–Si(s)": [2.81], "H3–Mo(s)": [1.85], "Br4–Mo(s)": [3.1]}, "own_bonds_Å": {"Si1–H2": 1.5, "Si1–H3": 1.64, "Si1–Br4": 2.73}, "bader_charge_e": -0.45, "bader_charges_e": {"Si1": 1.22, "H2": -0.6, "H3": -0.57, "Br4": -0.51}, "work_function_eV": {"clean": 4.92, "with_it": 4.79}, "d_band_centre_of_the_bonded_atoms_when_clean_eV": -0.32, "largest_move_of_a_slab_atom_Å": 0.24, "wavenumbers_cm-1": "90i 48 94 138 210 325 377 553 620 1408 1450 2116", "structure_Å": "Si1 0.00 0.00 1.13; H2 -0.10 0.12 2.62; H3 -1.31 -0.98 1.02; Br4 1.94 -1.86 1.63; Si(s) 1.03 -1.37 -1.10; Mo(s) 0.23 1.29 -0.88; Mo(s) -1.67 -0.76 -0.79; Mo(s) 3.68 -2.05 -0.93"}}, "run_times": ["a search for a fragment's poses with the learned potential PET-MAD (58 atoms): 158 s on 16 vCPUs (AMD EPYC).", "a search for a step's saddles with the learned potential PET-MAD (58 atoms): 1,220 s on 16 vCPUs (Intel Xeon).", "rev-vdW-DF2 search for a saddle and its ends in our DFT code, with the learned potential PET-MAD choosing the steps, 2 runs (58 atoms): 278 to 361 s each on 16 vCPUs (AMD EPYC).", "rev-vdW-DF2 relaxation of a slab in our DFT code (54 atoms): 20 s on 16 vCPUs (AMD EPYC).", "rev-vdW-DF2 single point on a slab in our DFT code, with a search for lower electronic states, 3 runs (54 to 58 atoms): 14 to 192 s each on 16 vCPUs (AMD EPYC, Intel Xeon).", "r²SCAN+rVV10 single point on a slab in our DFT code, with a search for lower electronic states, 2 runs (54 to 58 atoms): 87 to 105 s each on 16 vCPUs (Intel Xeon).", "optB88-vdW single point on a slab in our DFT code, with a search for lower electronic states, 2 runs (54 to 58 atoms): 19 to 32 s each on 16 vCPUs (AMD EPYC).", "RPBE single point on a slab in our DFT code, with a search for lower electronic states, 2 runs (54 to 58 atoms): 16 to 23 s each on 16 vCPUs (AMD EPYC, Intel Xeon).", "searches for saddles and their ends with a learned potential, and not DFT (58 atoms): 18 s on one shared H100.", "rev-vdW-DF2 force constants of an adsorbate by finite differences in our DFT code (58 atoms): 172 s on 16 vCPUs (AMD EPYC)."]}